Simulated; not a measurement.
{"material": "amorphous Hf₀.₅Sc₀.₅O₁.₂₇N₀.₃₂ on GaN", "family": "amorphous insulators on GaN and silicon carbide", "design": {"channel": "GaN", "host": "Sc", "guest": "Hf", "share": 0.5, "nitrogen": 0.2}, "what": "one cell of amorphous Hf₀.₅Sc₀.₅O₁.₂₇N₀.₃₂", "formula": "Hf20Sc20N12O52", "method": "Quenched from the melt with the learned potential PET-MAD, which also gave the vibrations, and relaxed with its cell in r²SCAN (our DFT code). The gap with vibrations is from one snapshot, so its difference from the gap at rest is noisy. A gap is at Γ. It passes over one filled level for every 20 anions, and up to as many empty ones that are spread over fewer than ten atoms. The optical permittivity is from r²SCAN in VASP.", "check_against_measurements": {"summary": "Barriers for holes were compared with 18 photoemission values from three groups, mostly of simple oxides on GaN. A change of insulator within one group's values was 0.63 eV off, against 1.03 eV for predicting no change, but among the metal oxides alone it was hardly better than predicting no change. Barriers for electrons failed the same check (1.6 eV off, no better than no change), and oxynitrides, the interface's own dipole and the other properties are unchecked.", "properties": {"barrier for holes": {"bar": "missed, with an error in a change of 0.63 eV, where 0.5 was allowed and predicting no change gives 1.03", "least_change_taken_as_resolved": "0.65 eV"}}, "failed": {"barrier for electrons": "an error in a change of 1.63 eV, against a bar of 0.50 and 1.60 for predicting no change"}}, "known_limit": "Against 12 measured cases on GaN and SiC, ten of this method's conduction edges were within about 0.8 eV, as often high as low. MgO's was about 3 eV too low, and that of an oxide of Al and Ti 1.5 eV too high. So a change in the barrier for electrons between insulators was no better than predicting none.", "caveats": ["By our own rule, a cell is partly crystallised if its cations' strongest Bragg peak is over half a perfect crystal's. Glassy ones have 0.15 to 0.4 of it, and some lie between.", "The hybrid's gaps of these glasses can miss those of real films by about 2 eV either way. Silica's is 9.9 eV against a measured 8.9 (Afanas'ev and Stesmans, 2000), and MgO's barriers on GaN are 2.3 eV for holes and 0.1 for electrons, against a measured 1.2 and 2.8 (Supardan and colleagues, 2019)."], "quench_ps": 13.8, "partly_crystallised": false, "density_g_cm3": 6.785, "optical_permittivity_zz": 4.619, "gap_ev": {"r2scan": 3.417, "hse06": 4.395, "dielectric_dependent_pbe0": 4.852, "dielectric_dependent_pbe0_with_vibrations": 4.73}, "cations": {"Hf": {"anions_around": 5.9, "median_bond_angstrom": 2.107}, "Sc": {"anions_around": 5.95, "median_bond_angstrom": 2.125}}, "largest_force_left_ev_angstrom": 0.043, "structure_from_learned_potential": {"lattice_angstrom": [[11.013, 0.0, 0.0], [0.0, 11.013, 0.0], [0.0, 0.0, 11.013]], "sites_fractional": [["O", 0.4528, 0.586, 0.7411], ["O", 0.7295, 0.5458, 0.4408], ["O", 0.9199, 0.3598, 0.9485], ["O", 0.0814, 0.0929, 0.3955], ["O", 0.7259, 0.8612, 0.9195], ["O", 0.1558, 0.931, 0.6326], ["Sc", 0.8072, 0.1561, 0.2804], ["Sc", 0.4985, 0.2187, 0.3887], ["Sc", 0.5451, 0.7335, 0.6774], ["O", 0.5595, 0.596, 0.9677], ["Hf", 0.512, 0.4589, 0.0791], ["O", 0.8426, 0.248, 0.4308], ["N", 0.8201, 0.7956, 0.1737], ["Sc", 0.7412, 0.0499, 0.7911], ["Sc", 0.1645, 0.8596, 0.9975], ["O", 0.8361, 0.6004, 0.9765], ["Hf", 0.2986, 0.155, 0.1375], ["Sc", 0.2233, 0.0418, 0.4992], ["O", 0.2844, 0.237, 0.8623], ["O", 0.5142, 0.9605, 0.3519], ["Hf", 0.7394, 0.2449, 0.5937], ["Hf", 0.8171, 0.537, 0.6047], ["Hf", 0.6703, 0.899, 0.2618], ["O", 0.4798, 0.3945, 0.435], ["N", 0.2222, 0.5869, 0.3602], ["N", 0.4051, 0.8523, 0.5974], ["Hf", 0.0092, 0.5008, 0.8858], ["O", 0.1056, 0.7632, 0.1891], ["O", 0.6312, 0.2263, 0.2644], ["N", 0.098, 0.5526, 0.0385], ["Hf", 0.2421, 0.3079, 0.7026], ["O", 0.9613, 0.0426, 0.1612], ["O", 0.1816, 0.6781, 0.5809], ["O", 0.4263, 0.3138, 0.6988], ["Sc", 0.0075, 0.2422, 0.5009], ["O", 0.4258, 0.7271, 0.3068], ["Hf", 0.8552, 0.754, 0.8206], ["N", 0.426, 0.2843, 0.0456], ["O", 0.4173, 0.0275, 0.822], ["Hf", 0.9666, 0.6779, 0.1049], ["N", 0.9763, 0.815, 0.9625], ["O", 0.9501, 0.6096, 0.7473], ["O", 0.6679, 0.7489, 0.3651], ["Sc", 0.8263, 0.9639, 0.5433], ["Hf", 0.3046, 0.9004, 0.758], ["Hf", 0.2474, 0.6116, 0.1691], ["Hf", 0.088, 0.9413, 0.2806], ["O", 0.1353, 0.176, 0.6335], ["O", 0.9514, 0.405, 0.5933], ["O", 0.7214, 0.0416, 0.1397], ["Sc", 0.0282, 0.0333, 0.7489], ["O", 0.4834, 0.6269, 0.5164], ["Hf", 0.3185, 0.7339, 0.4605], ["Sc", 0.393, 0.6575, 0.8959], ["N", 0.9197, 0.8737, 0.6968], ["N", 0.9164, 0.542, 0.2282], ["O", 0.6166, 0.0931, 0.9334], ["O", 0.3868, 0.1145, 0.5228], ["O", 0.6569, 0.554, 0.181], ["O", 0.9693, 0.8655, 0.4328], ["O", 0.3305, 0.2257, 0.3031], ["O", 0.4811, 0.8084, 0.8367], ["Sc", 0.043, 0.4034, 0.2186], ["Hf", 0.3745, 0.8907, 0.2157], ["O", 0.6807, 0.4168, 0.6383], ["O", 0.6636, 0.9339, 0.6366], ["O", 0.6589, 0.3469, 0.0411], ["Sc", 0.804, 0.4392, 0.0953], ["O", 0.2249, 0.4198, 0.186], ["Hf", 0.2992, 0.4123, 0.3605], ["Sc", 0.8386, 0.6643, 0.3467], ["O", 0.1645, 0.987, 0.8639], ["Sc", 0.4706, 0.1983, 0.8368], ["O", 0.5625, 0.828, 0.1197], ["O", 0.4305, 0.5048, 0.24], ["O", 0.2429, 0.7614, 0.8534], ["O", 0.6436, 0.1886, 0.7387], ["Sc", 0.5271, 0.9373, 0.9626], ["O", 0.7248, 0.6743, 0.6994], ["N", 0.2134, 0.9868, 0.1493], ["Hf", 0.5168, 0.9872, 0.5324], ["O", 0.9461, 0.6375, 0.5013], ["Sc", 0.9714, 0.197, 0.0297], ["O", 0.158, 0.4282, 0.8134], ["O", 0.6197, 0.1493, 0.503], ["O", 0.8955, 0.2881, 0.172], ["O", 0.1384, 0.2419, 0.0705], ["O", 0.3445, 0.5257, 0.0145], ["Sc", 0.2458, 0.3737, 0.9863], ["Hf", 0.0373, 0.789, 0.5791], ["Sc", 0.6764, 0.697, 0.0558], ["Hf", 0.5619, 0.5936, 0.3529], ["O", 0.7733, 0.9993, 0.3735], ["Hf", 0.8599, 0.9359, 0.0478], ["O", 0.8989, 0.0713, 0.9072], ["O", 0.0998, 0.3636, 0.3886], ["N", 0.2464, 0.8903, 0.3779], ["O", 0.2586, 0.4208, 0.5531], ["Sc", 0.4924, 0.4591, 0.6176], ["Hf", 0.5827, 0.1779, 0.094], ["O", 0.3218, 0.7659, 0.0817], ["Sc", 0.1033, 0.5218, 0.5054], ["N", 0.4498, 0.0414, 0.1177], ["N", 0.8695, 0.1163, 0.6465]]}, "structure_after_r2scan": {"lattice_angstrom": [[10.91, 0.1, -0.043], [0.1, 11.017, -0.37], [-0.043, -0.37, 11.149]], "sites_fractional": [["O", 0.457, 0.5985, 0.7347], ["O", 0.7335, 0.557, 0.4355], ["O", 0.9176, 0.3432, 0.9502], ["O", 0.0725, 0.0923, 0.4], ["O", 0.7337, 0.8572, 0.9112], ["O", 0.1579, 0.9485, 0.6476], ["Sc", 0.8082, 0.1614, 0.2791], ["Sc", 0.4933, 0.1753, 0.3832], ["Sc", 0.5453, 0.7393, 0.6738], ["O", 0.5606, 0.5874, 0.9667], ["Hf", 0.5114, 0.4587, 0.0811], ["O", 0.8346, 0.2525, 0.4375], ["N", 0.8221, 0.7965, 0.1684], ["Sc", 0.7425, 0.057, 0.7917], ["Sc", 0.1648, 0.8493, 0.9931], ["O", 0.8381, 0.5795, 0.9932], ["Hf", 0.29, 0.1469, 0.1272], ["Sc", 0.2159, 0.0473, 0.5095], ["O", 0.2725, 0.2379, 0.8563], ["O", 0.5052, 0.9792, 0.3164], ["Hf", 0.7272, 0.2367, 0.5888], ["Hf", 0.8212, 0.5363, 0.5986], ["Hf", 0.672, 0.9076, 0.2607], ["O", 0.4775, 0.3578, 0.4453], ["N", 0.2303, 0.5835, 0.3663], ["N", 0.41, 0.8606, 0.6001], ["Hf", 0.9931, 0.4893, 0.8932], ["O", 0.1135, 0.7578, 0.1918], ["O", 0.6289, 0.2146, 0.2643], ["N", 0.0944, 0.5337, 0.0462], ["Hf", 0.24, 0.3197, 0.704], ["O", 0.9599, 0.0425, 0.1577], ["O", 0.1893, 0.6885, 0.5866], ["O", 0.4251, 0.3359, 0.7226], ["Sc", 0.0101, 0.2543, 0.4947], ["O", 0.4115, 0.7335, 0.2974], ["Hf", 0.8655, 0.7628, 0.7995], ["N", 0.4239, 0.285, 0.0413], ["O", 0.4131, 0.0456, 0.7726], ["Hf", 0.971, 0.6714, 0.1097], ["N", 0.9795, 0.799, 0.9602], ["O", 0.9305, 0.5926, 0.7597], ["O", 0.67, 0.7668, 0.3677], ["Sc", 0.8101, 0.9619, 0.5385], ["Hf", 0.2999, 0.8972, 0.7618], ["Hf", 0.2564, 0.6137, 0.1818], ["Hf", 0.0781, 0.9379, 0.2873], ["O", 0.1302, 0.1891, 0.6277], ["O", 0.9708, 0.417, 0.5865], ["O", 0.7126, 0.0316, 0.1258], ["Sc", 0.0257, 0.0383, 0.7524], ["O", 0.4854, 0.6239, 0.5075], ["Hf", 0.3205, 0.7371, 0.4636], ["Sc", 0.3949, 0.6574, 0.8987], ["N", 0.9303, 0.8789, 0.6831], ["N", 0.924, 0.549, 0.2374], ["O", 0.6156, 0.1005, 0.9248], ["O", 0.3799, 0.1204, 0.5214], ["O", 0.6607, 0.5604, 0.1789], ["O", 0.9419, 0.8516, 0.4155], ["O", 0.3345, 0.2192, 0.2887], ["O", 0.4726, 0.82, 0.8418], ["Sc", 0.0529, 0.4085, 0.2194], ["Hf", 0.3887, 0.8912, 0.1925], ["O", 0.6858, 0.4161, 0.6307], ["O", 0.6669, 0.931, 0.6573], ["O", 0.6599, 0.3405, 0.0521], ["Sc", 0.8061, 0.4366, 0.1072], ["O", 0.2369, 0.4223, 0.1874], ["Hf", 0.3133, 0.4037, 0.3609], ["Sc", 0.85, 0.6795, 0.3567], ["O", 0.1689, 0.9866, 0.8804], ["Sc", 0.4591, 0.2118, 0.8462], ["O", 0.5661, 0.8242, 0.1128], ["O", 0.4469, 0.497, 0.2516], ["O", 0.2418, 0.7558, 0.8483], ["O", 0.6135, 0.1733, 0.7203], ["Sc", 0.5544, 0.9311, 0.9651], ["O", 0.7286, 0.6827, 0.6862], ["N", 0.2197, 0.9827, 0.1744], ["Hf", 0.5064, 0.026, 0.6152], ["O", 0.9553, 0.6441, 0.5107], ["Sc", 0.9701, 0.1906, 0.0344], ["O", 0.1526, 0.4351, 0.8173], ["O", 0.6242, 0.1143, 0.4995], ["O", 0.8996, 0.2907, 0.1797], ["O", 0.1368, 0.2422, 0.0709], ["O", 0.3464, 0.5264, 0.0177], ["Sc", 0.2392, 0.3782, 0.9904], ["Hf", 0.0556, 0.8079, 0.5498], ["Sc", 0.6852, 0.6858, 0.0522], ["Hf", 0.575, 0.6094, 0.3504], ["O", 0.7854, 0.0082, 0.3626], ["Hf", 0.8619, 0.9274, 0.0452], ["O", 0.9005, 0.0634, 0.9068], ["O", 0.111, 0.3624, 0.3855], ["N", 0.1948, 0.8729, 0.4191], ["O", 0.2712, 0.4272, 0.5584], ["Sc", 0.4826, 0.4564, 0.6116], ["Hf", 0.5783, 0.1785, 0.0917], ["O", 0.3218, 0.7574, 0.0714], ["Sc", 0.114, 0.5275, 0.5097], ["N", 0.4404, 0.036, 0.0807], ["N", 0.8587, 0.1194, 0.6514]]}, "run_times": ["r²SCAN and HSE06 on the channel's crystal in our DFT code (4 atoms): 11 s on 16 vCPUs (Intel Xeon).", "melt, quench and vibrations of the glass with PET-MAD, 6 runs (104 atoms): 1,824 to 4,767 s each on 4 vCPUs (AMD EPYC).", "r²SCAN relaxation of the glass in our DFT code, 6 runs (104 atoms): 201 to 849 s each on 16 vCPUs (AMD EPYC, Intel Xeon).", "levels of the glass in our DFT code, once with HSE06 and twice with dielectric-dependent PBE0, 6 runs (104 atoms): 426 to 971 s each on 16 vCPUs (AMD EPYC, Intel Xeon).", "melt and quench of the insulator on the channel with PET-MAD, 10 runs (285 atoms): 771 to 1,840 s each on 16 vCPUs (AMD EPYC, Intel Xeon).", "r²SCAN relaxation of the stack in our DFT code, 10 runs (375 atoms): 482 to 1,210 s each on 16 vCPUs (AMD EPYC, Intel Xeon)."]}